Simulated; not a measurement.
{"property": "energy of a planar fault", "host": "ZnO", "host_structure": "wurtzite", "fault": "I1 stacking fault on (0 0 0 1)", "condition": "+2% of biaxial strain", "series": ["The I1 stacking fault on (0 0 0 1) in wurtzite ZnO, by biaxial strain"], "definition": "The energy is the excess over the perfect crystal, for each unit of the fault's area. The strain lies in the fault's plane, and the crystal is free along the normal.", "method": "r²SCAN, with plane waves and PAW, in a periodic cell of 38 atoms with no vacuum, and one fault in its 48 Å. The stacking defines the structure, so none was searched for. The atoms and the cell relaxed along the normal, keeping the threefold symmetry. The plane waves faded out smoothly about a cutoff of 540 eV, with Gaussian smearing of 0.01 eV, and energies are taken to zero width. It was relaxed on 8×8×1 (generalised) k-points, and its energy is on 14×14×1 (generalised). The DFT code's search for lower electronic states ran on each final structure, and included magnetic ones. HSE06, PBEsol and LDA repeated it as single points on r²SCAN's structures, at 510, 510 and 510 eV. The structures were scaled by 0.999 for PBEsol and 0.986 for LDA, which brings the pure host to that functional's own volume. HSE06 took the coarser mesh, and its energies add r²SCAN's change from that to the finer one. TASK gave band edges alone. There is no spin–orbit coupling, and no vibration or temperature. Neighbours are listed out to 2.40 Å, or to 1.22 times the nearest one's distance if that is more.", "known_errors": "Against measured intrinsic, I2 and single Shockley faults in 20 semiconductors, the median error was 10% (6 mJ/m²) in r²SCAN, 11% in HSE06, 18% in PBEsol and 29% in LDA. r²SCAN missed by a factor of 1.7 to 4.6 in ZnO, where it was low, and in GaN, InN, BeO, ZnS and ZnSe, where it was high. Other stackings' energies weren't checked. Cells half as long again moved 14 faults' energies by 1.2 mJ/m² (0.5%) on average, and at most by 9 (2.5%). The effect of strain or of carriers hasn't been checked against measurements.", "fault_energy_mJ_per_m2": {"r2SCAN": 51.0, "HSE06": 58.8, "PBEsol": 41.2, "LDA": 40.1}, "agreement": "The methods agree on the sign. They span 18.7, or 39% of their mean size.", "band_edges": {"about": "These are one-electron levels of the repeated cell, with no exciton. Each shift is from the perfect crystal's edge, aligned by the atoms' potentials midway between faults, and a narrowing over the gap means that the bands overlap. r²SCAN looked for the edges at the crystal's valleys and along lines of the plane's zone, and the other functionals took its best k-points, which are in the cell's first two reciprocal vectors. A share is a level's within 5 Å of a fault's middle, where 21% of the atoms lie. A level that the fault binds weakly or repels depends on the faults' spacing, and on the field that their steps of potential leave between them. A shift away from the gap comes from the repetition, and a lone fault has none. Against 12 measured falls of an exciton's energy at stacking faults, HSE06's narrowing had a median error of 23% (0.03 eV). It was within 15% for six of seven faults in 4H-SiC and 78% too large for the (4,1) fault, and 31 to 52% too small in GaN, ZnO and GaAs. Other boundaries' levels weren't checked. Cells half as long again moved five narrowings by 0.02 eV (14%) on average, and more than doubled 3C-SiC's, which is polar.", "HSE06": {"perfect_gap_eV": 2.545, "narrowing_eV": 0.048, "last_filled_level": {"shift_eV": 0.029, "share_near_a_fault": 0.26, "k_in_the_plane": [0.0, 0.0]}, "first_empty_level": {"shift_eV": -0.019, "share_near_a_fault": 0.27, "k_in_the_plane": [0.0, 0.0]}}, "r2SCAN": {"perfect_gap_eV": 1.273, "narrowing_eV": 0.041, "last_filled_level": {"shift_eV": 0.025, "share_near_a_fault": 0.25, "k_in_the_plane": [0.0, 0.0]}, "first_empty_level": {"shift_eV": -0.016, "share_near_a_fault": 0.25, "k_in_the_plane": [0.0, 0.0]}}, "TASK": {"perfect_gap_eV": 2.267, "narrowing_eV": 0.057, "last_filled_level": {"shift_eV": 0.033, "share_near_a_fault": 0.26, "k_in_the_plane": [0.0, 0.0]}, "first_empty_level": {"shift_eV": -0.024, "share_near_a_fault": 0.28, "k_in_the_plane": [0.0, 0.0]}}, "agreement_on_the_narrowing": "The methods agree on the sign. They span 0.016, or 33% of their mean size."}, "rise_in_an_electron's_potential_energy_across_the_fault_towards_the_cation_face_eV": {"r2SCAN": -0.137, "HSE06": -0.154, "PBEsol": -0.116, "LDA": -0.121}, "at_the_fault_r2SCAN": {"energy_for_each_cell_of_the_plane_meV": 30.0, "area_of_that_cell_ang2": 9.43, "on_the_coarser_mesh_mJ_per_m2": 51.0, "expansion_along_the_normal_ang": 0.025, "layers_by_cubic_or_hexagonal_stacking": "hhhhhhhhhchhhhhhhhh", "nearest_inequivalent_atoms": [{"element": "O", "height_ang": -4.11, "stacking": "hexagonal", "neighbours_ang": "3 Zn at 1.986, 1 Zn at 1.991", "bader_charge_e": -1.29}, {"element": "Zn", "height_ang": -3.55, "stacking": "hexagonal", "neighbours_ang": "4 O at 1.987", "bader_charge_e": 1.29}, {"element": "O", "height_ang": -1.56, "stacking": "hexagonal", "neighbours_ang": "4 Zn at 1.988", "bader_charge_e": -1.29}, {"element": "Zn", "height_ang": -1.0, "stacking": "cubic", "neighbours_ang": "3 O at 1.987, 1 O at 2.000", "bader_charge_e": 1.29}, {"element": "O", "height_ang": 1.0, "stacking": "cubic", "neighbours_ang": "3 Zn at 1.987, 1 Zn at 2.000", "bader_charge_e": -1.28}, {"element": "Zn", "height_ang": 1.56, "stacking": "hexagonal", "neighbours_ang": "4 O at 1.988", "bader_charge_e": 1.28}, {"element": "O", "height_ang": 3.55, "stacking": "hexagonal", "neighbours_ang": "4 Zn at 1.987", "bader_charge_e": -1.29}, {"element": "Zn", "height_ang": 4.11, "stacking": "hexagonal", "neighbours_ang": "3 O at 1.986, 1 O at 1.991", "bader_charge_e": 1.29}]}, "perfect_crystal_r2SCAN": {"space_group": "P6_3mc (186)", "unstrained_cell_to_which_the_indices_refer": {"a_ang": 3.236, "b_ang": 3.236, "c_ang": 5.212, "alpha": 90.0, "beta": 90.0, "gamma": 120.0}, "bulk_modulus_at_fixed_shape_and_sites_GPa": 150, "unstrained_gap_eV": 1.26, "stress_xx_yy_zz_GPa_tension_positive": [4.3, 4.3, 0.0], "atoms": [{"element": "O", "neighbours_ang": "3 Zn at 1.986, 1 Zn at 1.992", "bader_charge_e": -1.29}, {"element": "Zn", "neighbours_ang": "3 O at 1.986, 1 O at 1.992", "bader_charge_e": 1.29}]}, "structure_r2SCAN": {"space_group": "R3m (160)", "cell_ang": [[3.3, 0.0, 0.0], [1.65, 2.858, 0.0], [-1.65, 0.953, 48.482]], "atoms_ang": ["Zn 0.000 0.000 -0.012", "O 1.650 2.858 1.979", "Zn 1.650 0.953 2.539", "O 1.650 0.953 4.530", "Zn 1.650 2.858 5.090", "O 1.650 2.858 7.081", "Zn 1.650 0.953 7.641", "O 1.650 0.953 9.632", "Zn 1.650 2.858 10.192", "O 1.650 2.858 12.183", "Zn 1.650 0.953 12.743", "O 1.650 0.953 14.734", "Zn 1.650 2.858 15.294", "O 1.650 2.858 17.285", "Zn 1.650 0.953 17.845", "O 1.650 0.953 19.836", "Zn 1.650 2.858 20.396", "O 1.650 2.858 22.386", "Zn 1.650 0.953 22.949", "O 1.650 0.953 24.949", "Zn 0.000 1.905 25.512", "O 0.000 1.905 27.502", "Zn 1.650 0.953 28.063", "O 1.650 0.953 30.053", "Zn 0.000 1.905 30.614", "O 0.000 1.905 32.604", "Zn 1.650 0.953 33.165", "O 1.650 0.953 35.155", "Zn 0.000 1.905 35.716", "O 0.000 1.905 37.706", "Zn 1.650 0.953 38.267", "O 1.650 0.953 40.257", "Zn 0.000 1.905 40.818", "O 0.000 1.905 42.808", "Zn 1.650 0.953 43.368", "O 1.650 0.953 45.359", "Zn 0.000 1.905 45.919", "O 0.000 1.905 47.910"]}, "run_times": ["r²SCAN relaxation of the perfect crystal, in the DFT code (4 atoms): 13 s on 8 vCPUs (AMD EPYC).", "r²SCAN relaxation of a fault, with single points of it and of the perfect crystal, in the DFT code (38 atoms): 263 s on 16 vCPUs (Intel Xeon).", "HSE06 single points on r²SCAN's structures, in the DFT code (40 atoms): 995 s on 16 vCPUs (Intel Xeon 6975P-C).", "PBEsol search for the perfect crystal's volume, in the DFT code (4 atoms): 4 s on 8 vCPUs (AMD EPYC).", "PBEsol single points on r²SCAN's structures, in the DFT code (38 atoms): 175 s on 16 vCPUs (Intel Xeon).", "LDA search for the perfect crystal's volume, in the DFT code (4 atoms): 6 s on 8 vCPUs (AMD EPYC).", "LDA single points on r²SCAN's structures, in the DFT code (38 atoms): 310 s on 16 vCPUs (AMD EPYC 9755).", "TASK single points on r²SCAN's structures, in the DFT code (38 atoms): 231 s on 16 vCPUs (Intel Xeon)."]}